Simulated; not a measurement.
{"formula": "Ga10Si2O19", "space_group": "Cmc2_1", "property": "effective masses", "method": {"name": "r²SCAN without spin–orbit coupling or phonons, as the bare bands' conductivity masses, averaged over each edge's carriers at 300 K", "program": "The DFT code and BoltzTraP2 26.3.1", "known_error": "We have no test on bands as narrow as its holes', whose masses depend strongly on the functional, and whose real carriers often hop as small polarons, while in our tests the electrons' masses of 12 semiconductors were 8% off HSE06's."}, "notes": ["A carrier's mass is the harmonic mean over directions.", "The distance to the next band is the least at one k-point, among the states within 0.1 eV of the edge.", "A density-of-states mass gives the effective density of states at 300 K, and can lie under the conductivity mass where a band isn't parabolic.", "Values are capped at 50 mₑ. A heavier mass is only rough, and the interpolation's noise can make it far too light.", "Coordinates of k are in the reciprocal axes of the conventional cell.", "The remaining notes are on the crystal's structure and ground state.", "The gap in r²SCAN is typically 20 to 30% too narrow, by our tests."], "structure": {"cell": {"a": 6.118, "b": 30.691, "c": 7.795}, "sites": [["Ga", "4a", 0, 0.0251, 0], ["Ga", "4a", 0, 0.1015, 0.3382], ["Ga", "4a", 0, 0.2832, 1.0123], ["Ga", "4a", 0, 0.3597, 0.3917], ["Ga", "4a", 0, 0.3958, 0.8409], ["Ga", "4a", 0, 0.4666, 0.5241], ["Ga", "8b", 0.2421, 0.4412, 0.1708], ["Ga", "8b", 0.2444, 0.1916, 0.1933], ["Si", "4a", 0, 0.1216, 0.956], ["Si", "4a", 0, 0.259, 0.3736], ["O", "4a", 0, 0.0253, 0.6146], ["O", "4a", 0, 0.0826, 0.1065], ["O", "4a", 0, 0.1004, 0.7677], ["O", "4a", 0, 0.1592, 0.289], ["O", "4a", 0, 0.2307, 0.1403], ["O", "4a", 0, 0.2842, 0.5687], ["O", "4a", 0, 0.3047, 0.2489], ["O", "4a", 0, 0.3333, 0.8348], ["O", "4a", 0, 0.4016, 0.2323], ["O", "4a", 0, 0.4109, 0.6154], ["O", "4a", 0, 0.4785, 0.1095], ["O", "8b", 0.2193, 0.1525, 0.9863], ["O", "8b", 0.238, 0.2321, 0.3922], ["O", "8b", 0.2449, 0.4683, 0.3911], ["O", "8b", 0.2492, 0.0864, 0.4452]], "relaxed_in": "r²SCAN", "starting_structure": "a calculated one from the Materials Project"}, "values": {"electron_mass_mₑ": 0.35, "electron_masses_by_direction_mₑ": {"along a": 0.34, "along c": 0.35, "along b": 0.35}, "electron_density_of_states_mass_mₑ": 0.34, "effective_density_of_conduction_states_at_300_K_per_cm3": 5e+18, "conduction_bottom_at": "Γ", "distance_to_the_next_conduction_band_eV": 0.82, "hole_mass_mₑ": 22, "hole_masses_by_direction_mₑ": {"along c": 10, "along a": 26, "along b": "over 50"}, "hole_density_of_states_mass_mₑ": 12, "effective_density_of_valence_states_at_300_K_per_cm3": 1e+21, "valence_top_at": "zone-boundary point k = (0.5, 0.5, 0)", "distance_to_the_next_valence_band_eV": 0.0}, "ground_state": {"method": "r²SCAN", "program": "dft", "energy_above_hull_meV_per_atom": 84, "magnetic_order": "none"}, "notes_on_the_results": {"notes": ["Holes, whose edge lies at the zone-boundary point k = (0.5, 0.5, 0): 10.3 mₑ along c, 26.4 along a and 1400 along b, with a harmonic mean of 22.0. Their density-of-states mass, with all bands and valleys, is 11.8 mₑ. At the edge's own wavevector, the next band lies 0.22 eV lower. Among the states within 0.1 eV of the edge, that vertical distance falls to zero."]}, "run_times": {"this_property": ["r²SCAN single point with band energies, 7 runs (62 atoms, 20 k-points): from 20 s (bands at 1 k-point) to 7.1 min (bands at 320 k-points) on 16 vCPUs (AMD EPYC), summing to 21 min.", "BoltzTraP2, band interpolation and Boltzmann transport (62 atoms, 6 bands, 304 irreducible k-points): 6 s on 4 vCPUs (AMD EPYC).", "Together these used 5.7 vCPU-hours."]}}